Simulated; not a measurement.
{"formula": "SrInBi", "space_group": "P3m1", "property": "band gap", "method": {"name": "HSE06, without phonons or spin–orbit coupling, but for the values that name the coupling", "program": "dft", "known_error": "In our tests on 27 semiconductors to which it gave under 1 eV, HSE06 missed the measured gap by 0.2 eV on average."}, "notes": ["HSE06's band edges were sought on its k-mesh, at points where the ground state's bands lie at or near their edges, and where its own levels pointed to a narrower gap. So a place that symmetry doesn't fix is usually taken from those bands, and is only rough.", "The change that spin–orbit coupling makes to the gap is from HSE06 made self-consistent with it.", "In our tests on 16 gaps under 4 eV, HSE06 with the coupling was 0.2 eV narrower than measured on average, and it can be 1 eV narrower in an ionic crystal.", "Coordinates of k are in the reciprocal axes of the conventional cell."], "caution": "Some of these results are doubtful; see the notes after them.", "values": {"band_gap_eV": 0.27, "gap_type": "indirect", "valence_top_at": "near k = (0.11, 0, 0.39)", "conduction_bottom_at": "near k = (0.36, 0, 0.16)", "least_direct_gap_eV": 0.66, "least_direct_gap_at": "near k = (0.13, 0, 0.36)", "band_gap_with_spin_orbit_eV": 0.0}, "structure": {"cell": {"a": 4.722, "c": 5.347}, "sites": [["Sr", "1a", 0, 0, 0], ["In", "1b", "1/3", "2/3", 0.3737], ["Bi", "1c", "2/3", "1/3", 0.6214]], "relaxed_in": "r²SCAN+rVV10", "starting_structure": "a calculated one from the Alexandria database"}, "ground_state": {"method": "r²SCAN+rVV10", "program": "dft", "energy_above_hull_meV_per_atom": 89, "band_gap_eV": 0.28, "band_gap_with_spin_orbit_eV": 0.0, "magnetic_order": "none"}, "notes_on_the_results": {"notes": ["With the coupling, any gap is under 0.05 eV.", "The remaining notes are on the crystal's structure and ground state.", "Another structure of this formula, one from Alexandria in space group Pnma, lies 73 meV per atom below the crystal."]}, "run_times": {"this_property": ["HSE06 single point with band energies, 3 runs (3 atoms, 144 k-points): from 14 s (bands at 5 k-points) to 22 s (bands at 11 k-points) on 16 vCPUs (Intel Xeon), summing to 53 s.", "HSE06+SOC single point with band energies (3 atoms, 144 k-points, bands at 3 k-points): 84 s on 16 vCPUs (Intel Xeon).", "Together these used 37 vCPU-minutes."]}}